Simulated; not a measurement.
{"material": "amorphous Hf₆₆Zr₃₄ oxynitride with 49% N", "family": "amorphous high-κ oxides", "design": {"base": "Hf", "second": "Zr", "second_percent": 34, "third": null, "third_percent": 0, "fourth": null, "fourth_percent": 0, "nitrogen": 49}, "nominal_atomic_percent": {"Hf": 25.32, "N": 30.2, "O": 31.43, "Zr": 13.04}, "method": "One cell of this glass, which learned potentials quenched from the melt and DFT then relaxed. One cell's values scatter about the glass's. Springs kept the hot anions from pairing. So fast a quench leaves more disorder than a real glass has, and the composition may really crystallise or unmix. VASP then calculated the cells in r²SCAN+rVV10 at one k-point, without spin. A cell counts as relaxed if no force is over 0.15 eV/Å. A learned potential proposes how the ions follow a strain or a field, and directions in which it slides are pinned. That can leave one cell's modulus a fifth too high. The moduli are Voigt's averages, an upper bound. Neighbours are counted within 1.32 times the cation's usual distance to its three nearest anions, and their means are over the cations. The mean bond length averages each kind of bond's median. The formation energy is from the elements' crystals and molecules, whose runs had their own cutoff and k-meshes, with no correction. The electrons' responses are plain r²SCAN's. The spectrum is of independent electrons on a finer mesh, with the empty bands raised by HSE06's shift. Tauc's line is fitted where α is 30,000 to 200,000 per cm, and no gap is given where it ends well below the cells' lowest transitions. The index is at 633 nm, from ε∞ in a finite field, with that spectrum's dispersion.", "check_against_measurements": {"summary": "Against measurements on dense films and bulk glasses of oxides and oxynitrides, this method's mean error, and its root-mean-square error in a change, were: density 1% low and 5% (45 cases); Young's modulus 18% low and 21% (29 cases); index 1% high and 3% (34 cases); dielectric constant κ 3% low and 37% (76 cases); Tauc gap 13% low and 23% (31 cases, and 1 with no value). Over amorphous materials of all sorts, they were 1% high and 2% for 50 bond lengths, and 1% high and 13% for 53 coordination numbers. No formation energy or thermal conductivity was compared.", "properties": {"density": {"bar": "met", "least_change_taken_as_resolved": "12%"}, "Young's modulus": {"bar": "missed, with an error in a change of 21% (23% among films), against a bar of 11% and 64% for predicting no change", "least_change_taken_as_resolved": "26%"}, "refractive index": {"bar": "missed, with an error in a change of 4.1% among films, against a bar of 3.5% and 19% for predicting no change", "least_change_taken_as_resolved": "7%"}, "dielectric constant κ": {"bar": "missed, with an error in a change of 37% (45% among films), against a bar of 15% and 90% for predicting no change", "least_change_taken_as_resolved": "57%"}, "Tauc gap": {"bar": "missed, with an error in a change of 23%, against a bar of 9% and 39% for predicting no change", "least_change_taken_as_resolved": "26%"}, "mean bond length": {"bar": "missed, with an error in a change of 2.7% among films, against a bar of 2% and 22% for predicting no change", "least_change_taken_as_resolved": "4%"}, "mean coordination number": {"bar": "missed, with an error in a change of 13% (15% among films), against a bar of 10% and 69% for predicting no change", "least_change_taken_as_resolved": "17%"}}}, "known_limit": "In the comparison with measurements, five of nine films with much La or Zr had a calculated κ of 1.6 to 1.8 times the measured one, though two of LaLuO₃ had a third too little. So a rise in κ that comes from adding either may not be real.", "atoms_in_the_cell": {"Hf": 25, "N": 30, "O": 31, "Zr": 13}, "density_g_per_cm3": 8.561, "youngs_modulus_gpa": 160.548, "mean_coordination": 5.842, "mean_bond_length_angstrom": 2.141, "formation_energy_ev_per_atom": -2.694, "static_dielectric_constant": 23.935, "refractive_index": 2.522, "tauc_gap_ev": 3.319, "bulk_modulus_gpa": 137.742, "shear_modulus_gpa": 61.478, "electronic_dielectric_constant": 5.952, "hse06_gap_between_levels_at_gamma_ev": 3.525, "failures": [], "structure_from_the_learned_potential": {"cubic_cell_side_angstrom": 10.853, "positions_angstrom": {"Hf": [[3.03, 7.237, 8.643], [5.121, 9.129, 3.073], [4.598, 2.314, 0.029], [1.981, 7.58, 2.403], [8.581, 7.583, 8.347], [6.452, 6.398, 6.429], [7.658, 3.984, 1.684], [1.102, 4.045, 8.514], [1.744, 10.325, 4.05], [9.844, 1.451, 7.121], [4.377, 5.707, 3.153], [4.615, 0.009, 5.948], [7.344, 8.788, 0.569], [7.848, 9.54, 5.568], [9.02, 4.608, 5.944], [7.493, 0.755, 1.011], [1.472, 5.584, 5.663], [2.572, 4.999, 0.295], [10.783, 4.695, 2.719], [6.058, 3.51, 4.611], [0.526, 9.078, 7.227], [0.121, 7.05, 10.578], [2.429, 1.163, 8.759], [5.092, 6.96, 0.024], [9.911, 7.479, 4.687]], "N": [[4.16, 5.644, 9.648], [0.828, 6.066, 1.47], [8.021, 5.723, 7.677], [0.507, 8.634, 3.595], [4.049, 8.506, 10.018], [8.472, 2.856, 7.705], [3.569, 9.568, 4.698], [9.585, 8.419, 6.415], [8.486, 8.574, 3.7], [8.026, 6.224, 5.126], [2.641, 6.503, 4.175], [9.587, 3.016, 2.035], [6.287, 4.858, 2.913], [1.533, 5.996, 9.531], [5.857, 4.233, 6.509], [6.948, 8.38, 7.15], [3.201, 9.311, 2.182], [2.493, 4.178, 6.818], [3.559, 6.458, 1.437], [1.797, 7.442, 6.782], [6.424, 2.382, 1.053], [2.812, 3.19, 9.599], [8.096, 3.274, 4.533], [10.546, 5.502, 4.63], [5.368, 7.146, 4.441], [6.114, 7.65, 1.785], [10.492, 8.323, 8.994], [8.414, 0.343, 2.783], [6.827, 7.762, 9.795], [0.86, 2.1, 7.791]], "O": [[6.101, 10.033, 4.679], [4.405, 6.49, 7.23], [0.328, 0.544, 2.902], [9.476, 0.728, 0.163], [1.394, 3.45, 1.453], [4.1, 0.516, 9.862], [1.694, 10.054, 8.763], [6.138, 0.219, 7.455], [10.69, 4.905, 7.197], [2.784, 1.309, 4.309], [4.089, 3.808, 3.948], [3.357, 1.315, 6.978], [5.488, 2.85, 8.927], [9.925, 10.716, 8.268], [3.966, 3.797, 1.307], [5.671, 1.733, 5.424], [1.477, 3.687, 4.064], [0.968, 10.63, 5.877], [9.393, 8.865, 0.699], [6.114, 10.22, 1.669], [3.478, 1.216, 1.41], [4.22, 9.232, 7.261], [7.032, 10.404, 10.177], [9.307, 6.234, 9.952], [1.284, 0.717, 10.71], [7.324, 4.624, 10.698], [10.607, 2.365, 5.431], [1.18, 8.813, 0.471], [8.892, 5.655, 2.304], [8.717, 0.485, 5.681], [10.415, 3.583, 9.952]], "Zr": [[5.779, 9.379, 8.696], [2.87, 2.689, 2.754], [1.802, 2.386, 5.83], [2.959, 10.088, 0.343], [3.657, 7.786, 5.616], [10.676, 10.107, 10.04], [10.806, 2.243, 0.544], [4.256, 4.34, 8.045], [6.543, 2.242, 7.332], [9.838, 9.764, 2.52], [7.322, 6.668, 3.25], [9.31, 1.784, 3.857], [8.58, 4.483, 9.226]]}}, "structure_relaxed_by_dft": {"cubic_cell_side_angstrom": 10.839, "positions_angstrom": {"Hf": [[3.071, 7.236, 8.671], [5.122, 9.147, 3.04], [4.575, 2.32, 10.823], [1.977, 7.563, 2.344], [8.58, 7.547, 8.331], [6.401, 6.397, 6.41], [7.605, 4.106, 1.631], [1.029, 4.063, 8.511], [1.753, 10.307, 4.039], [9.825, 1.452, 7.144], [4.356, 5.677, 3.152], [4.596, 10.83, 5.949], [7.341, 8.821, 0.588], [7.809, 9.546, 5.615], [9.015, 4.59, 5.954], [7.496, 0.81, 0.983], [1.461, 5.563, 5.637], [2.566, 4.978, 0.302], [10.757, 4.692, 2.709], [6.041, 3.474, 4.604], [0.539, 9.07, 7.237], [0.091, 6.979, 10.565], [2.408, 1.136, 8.756], [5.316, 6.698, 0.013], [9.912, 7.492, 4.7]], "N": [[4.133, 5.609, 9.586], [0.867, 6.013, 1.446], [7.976, 5.669, 7.691], [0.517, 8.623, 3.569], [4.164, 8.428, 10.022], [8.453, 2.865, 7.737], [3.577, 9.546, 4.684], [9.569, 8.439, 6.427], [8.48, 8.594, 3.723], [8.05, 6.251, 5.161], [2.641, 6.504, 4.136], [9.529, 3.045, 2.0], [6.293, 4.856, 2.93], [1.528, 5.972, 9.522], [5.863, 4.216, 6.492], [6.937, 8.343, 7.167], [3.199, 9.309, 2.181], [2.463, 4.155, 6.811], [3.616, 6.425, 1.407], [1.779, 7.416, 6.754], [6.501, 2.485, 0.875], [2.814, 3.16, 9.589], [8.089, 3.28, 4.577], [10.52, 5.494, 4.605], [5.382, 7.111, 4.475], [6.131, 7.666, 1.788], [10.476, 8.276, 9.002], [8.384, 0.372, 2.781], [6.896, 7.79, 9.791], [0.858, 2.096, 7.803]], "O": [[6.09, 10.004, 4.667], [4.395, 6.472, 7.207], [0.314, 0.571, 2.951], [9.474, 0.699, 0.175], [1.38, 3.424, 1.426], [4.128, 0.505, 9.814], [1.748, 9.961, 8.786], [6.168, 0.175, 7.408], [10.712, 4.944, 7.14], [2.798, 1.292, 4.298], [4.079, 3.774, 3.936], [3.366, 1.327, 6.981], [5.545, 2.869, 8.906], [9.984, 10.688, 8.278], [3.975, 3.779, 1.315], [5.655, 1.704, 5.398], [1.448, 3.664, 4.03], [0.998, 10.626, 5.881], [9.393, 8.863, 0.721], [6.092, 10.273, 1.666], [3.511, 1.205, 1.386], [4.207, 9.195, 7.256], [7.021, 10.436, 10.166], [9.265, 6.137, 9.925], [1.291, 0.699, 10.679], [6.966, 5.036, 10.766], [10.573, 2.387, 5.463], [1.224, 8.726, 0.46], [8.88, 5.709, 2.28], [8.681, 0.508, 5.719], [10.286, 3.576, 9.91]], "Zr": [[5.767, 9.373, 8.724], [2.857, 2.65, 2.726], [1.796, 2.361, 5.826], [3.017, 10.007, 0.297], [3.622, 7.777, 5.611], [10.687, 10.058, 10.056], [10.766, 2.256, 0.507], [4.222, 4.291, 7.995], [6.555, 2.204, 7.301], [9.816, 9.778, 2.538], [7.308, 6.698, 3.304], [9.3, 1.817, 3.842], [8.315, 4.487, 9.269]]}}, "run_times": ["melt and quench on the learned potential PET-MAD-S 1.6 (with VASP's single points, to correct its pressure), 6 runs (99 to 102 atoms): 7,243 to 11,464 s each on 4 vCPUs (AMD EPYC).", "r²SCAN+rVV10 relaxation in VASP, 6 runs (99 to 102 atoms): 587 to 1,143 s each on 16 vCPUs (AMD EPYC, Intel Xeon).", "r²SCAN response to a field in VASP, 4 runs (99 atoms): 1,619 to 6,077 s each on 16 vCPUs (AMD EPYC).", "r²SCAN+rVV10 force constants in VASP, 4 runs (99 atoms): 519 to 939 s each on 16 vCPUs (AMD EPYC, Intel Xeon).", "r²SCAN+rVV10 elastic constants in VASP, 6 runs (99 to 102 atoms): 881 to 2,296 s each on 16 vCPUs (AMD EPYC, Intel Xeon).", "HSE06 levels in VASP, 4 runs (99 atoms): 180 to 306 s each on 16 vCPUs (AMD EPYC, Intel Xeon).", "r²SCAN optical spectrum in VASP, 4 runs (99 atoms): 643 to 970 s each on 16 vCPUs (AMD EPYC)."]}